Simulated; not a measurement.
{"formula": "Mn2TeSe2", "space_group": "Immm", "property": "magnetocrystalline anisotropy and orbital moments", "method": {"name": "r²SCAN with spin–orbit coupling, in the projected form, by second variation, summed by tetrahedra", "program": "dft", "known_error": "On 20 ferromagnetic metals in our tests, given their measured structures and orders, it had the measured easy direction for 16 and the anisotropy constant within a factor of two for 10, but another order can reverse its sign. r²SCAN has no unique form for spins that can tilt. On 60 random magnets with small cells, in the DFT code but with smearing, older PAW data and coarser k-meshes, the spin–orbit part in its multicollinear form, which we trust less, differed from the projected form's by a median of 21%, and had the other sign for 6. In the projected form, second variation came within 10% of self-consistent runs for 56 of the 58 of those that had both."}, "notes": ["The anisotropy field is 2K/M, the magnetic hardness is √(K/μ₀M²), and the bound on the energy product is for a coercivity as large as that field.", "The anisotropy is for 0 K, and includes the dipolar energy. We haven't tested the orbital moments against measurements.", "The remaining notes are on the crystal's structure and ground state.", "Without a U, r²SCAN can turn an insulating sulfide or selenide with moments into a metal, as r²SCAN did GaV₄S₈ in our tests, though most such metals had no gap in HSE06 either.", "r²SCAN can give a metal moments that are too large, or that the real one lacks, and can choose the wrong order.", "r²SCAN's large moments on Mn made several metals' volumes over 5% too large in our tests."], "structure": {"cell": {"a": 3.798, "b": 5.217, "c": 11.921}, "sites": [["Mn", "4i", 0, 0, 0.1719], ["Te", "2b", 0, 0.5, 0.5], ["Se", "4j", 0.5, 0, 0.3154]], "relaxed_in": "r²SCAN", "starting_structure": "a calculated one from the Alexandria database"}, "values": {"anisotropy_constant_MJ_per_m3": 2.2, "anisotropy_energy_meV_per_magnetic_atom": 0.81, "easy_axis": "a", "hard_axis": "b", "direction_is_clear_of_the_k_point_error": true, "anisotropy_field_T": 7.0, "magnetic_hardness_parameter": 2.1, "bound_on_the_energy_product_kJ_per_m3": 124, "spin_magnetisation_T": 0.79, "orbital_moments_μB": {"spins along a": {"Mn": 0.027, "Te": 0.093, "Se": 0.018}, "spins along c": {"Mn": 0.026, "Te": 0.077, "Se": 0.021}}}, "ground_state": {"method": "r²SCAN", "program": "dft", "energy_above_hull_meV_per_atom": 137, "magnetic_order": "ferromagnetic"}, "notes_on_the_results": {"notes": ["Spin–orbit coupling is added to the collinear state by second variation. In r²SCAN the spin moments within atomic spheres are Mn 4.01, Te −0.19, Se −0.11 μB.", "The easiest direction is a. Spins along c cost 0.81 meV per magnetic atom more, and along b, the hardest, 1.48. The barrier between the first two is K = 2.20 MJ/m³, to within about 0.12 from the k-points and how they are summed.", "In meV per magnetic atom, the energy along c less that along a is made of +0.79 from spin–orbit coupling in second variation with smearing, +0.00 from removing the smearing and +0.03 from the dipolar fields between the atoms (without a sample's shape). Half the change in each element's spin–orbit energy is Mn −0.03, Te +0.97, Se −0.21. That splits what two elements cause together equally between them, and would add up to the first part if second order were exact.", "Orbital moments are means over a site's atoms, projected on orthogonalised (Löwdin) atomic orbitals, in second variation, and positive where parallel to the atom's spin.", "The dipolar part is summed over the spin density of the run without spin–orbit coupling. It leaves out each atom's field on itself, taking an atom to be all the points that lie nearest to it.", "In its projected form, r²SCAN sees the spin density only along the direction that is being tested, so a tilt of the spins away from that direction has no exchange field.", "The finest k-mesh has 10,368 points. The directions' energies are summed on it by tetrahedra, which have no smearing but converge more slowly with the k-mesh. The density, the spin and orbital moments and the elements' shares have a Gaussian smearing of 0.1 eV. The PAW data and the cutoff, of 528 eV, are the defaults of the DFT code."]}, "run_times": {"this_property": ["r²SCAN single point (5 atoms, 384 k-points, spin-polarised): 39 s on 4 vCPUs (Intel Xeon).", "NumPy and SciPy, dipolar sum over the spin density: 5 s on 4 vCPUs (Intel Xeon).", "r²SCAN single point with force-theorem magnetic anisotropy, continued from the converged state, 3 runs (5 atoms, 384 k-points, spin-polarised): from 92 s to 8.2 min (10,368-point k-mesh for the non-self-consistent bands) on 4 vCPUs (Intel Xeon), summing to 14 min.", "Together these used 58 vCPU-minutes."]}}